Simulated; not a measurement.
{"formula": "NbON", "space_group": "P2_1/c", "property": "point defect", "of": {"defect": "Tb on Nb's site"}, "method": {"name": "HSE06 supercell at one k-point, with the atoms held where r²SCAN left them after a search in PBEsol, and corrected for its size, with the 4f electrons of Tb held in the core, as many as Tb³⁺ has", "program": "VASP 6.6.1, with our DFT code for the band gap and the permittivities, and pydefect 0.10.1 for the correction", "known_error": "This sort of defect wasn't checked systematically, but donors' levels deeper than 0.1 eV were 0.3 eV from measured ones on average, and anion vacancies' 0.5 eV; any level at which the 4f shell of Tb gains or loses an electron is missing, and so is any charge that needs one."}, "notes": ["Charges from 0 to −2 were calculated, in a supercell of 96 atoms whose images lie 10.4 Å apart. There, at one mean-value k-point, away from Γ, VASP relaxed eight defect structures with PBEsol, and then, with r²SCAN, the best at each charge that the defect held. A relaxation stops, often at its first step in the second functional, once it is predicted to gain under 4 meV more in the first or 8 meV in the second, and that gain is counted. One that runs out of steps may have up to 50 meV left. The size correction (after Kumagai and Oba) uses a static permittivity of 22 to 40 by axis.", "This Tb has no valence electron left to give once the defect's charge is −2, so at 0 the further holes are on the host's atoms. Only the nearest neighbours are listed, so longer bonds may be left out.", "In such a compound of Nb, HSE06's gap may be too wide as well as too narrow, and the levels' depths err with it.", "The remaining notes are on the crystal's structure and ground state.", "The gap in r²SCAN is typically 20 to 30% too narrow, by our tests."], "caution": "Some of these results are doubtful; see the notes after them.", "structure": {"cell": {"a": 4.982, "b": 5.04, "c": 5.197, "beta": 99.72}, "sites": [["Nb", "4e", 0.2074, 0.0483, 0.2804], ["O", "4e", 0.4394, 0.1782, 0.6503], ["N", "4e", 0.0547, 0.7451, 0.5253]], "relaxed_in": "r²SCAN", "starting_structure": "a measured one from the Crystallography Open Database"}, "values": {"host_band_gap_eV": 2.76, "stable_charges": null, "transition_levels": [{"charges": "0/-2", "above_valence_band_eV": null, "below_conduction_band_eV": null}]}, "ground_state": {"method": "r²SCAN", "program": "our DFT code", "energy_above_hull_meV_per_atom": 0, "magnetic_order": "none"}, "notes_on_the_results": {"notes": ["VASP then ran HSE06 on two of the defect's structures and on the perfect cell, with the atoms held. Those are the states that were stable in r²SCAN or might become so, and the hybrid hasn't tested any other charge. The valence-band top is the perfect cell's highest level, moved by r²SCAN's step from its k-point to the true top, and the gap of 2.8 eV is HSE06's by our DFT code.", "As the Fermi level rises through the gap, the defect's charge seems to go from 0 to −2. (0/−2) isn't settled: at a charge of −1, the search for a trapped hole found only one that has at most a quarter of its orbital on any one atom, and whose depth this method can't give. The charge of 0 may not be stable at all, since the state at a charge of −1 may lie lower. No positive state was found to be stable in the gap.", "Counting from the valence-band top, the study from r²SCAN's energies, in the same gap, has (0/−2) unsettled at 0.15 eV. Not all of that study's levels are settled.", "At a charge of −2, it has 3 O at 2.15 to 2.27 Å and 4 N at 2.23 to 2.32 Å, where Nb had 3 O at 1.99 to 2.17 Å and 4 N at 2.04 to 2.20 Å. At a charge of 0, it has 3 O at 2.15 to 2.26 Å and 4 N at 2.23 to 2.36 Å, where Nb had 3 O at 1.99 to 2.17 Å and 4 N at 2.04 to 2.20 Å.", "At a charge of 0 a carrier has a wide orbital, which in so small a cell gains up to 0.13 eV too much by exchange with itself, so it may be bound that much less.", "The 4f electrons of Tb are held in the core, so any band edge, level or trapping that they would bring is left out. No run was made at a positive charge, since the search stops where PBEsol shows no level of the defect's own for more holes, so such a state isn't ruled out.", "These further numbers aren't settled. By HSE06's own states, at 0 and −2, (0/−2) lies 0.39 eV above the valence-band top. The energy of a hole in a wide orbital depends on the cell. At its one k-point, the perfect crystal's highest filled level lies 0.11 eV below the valence-band top, and the hole gains up to 0.13 eV by exchange with itself."]}, "run_times": {"this_property": ["Our DFT code, r²SCAN single point (12 atoms, 80 k-points): 10 s on 4 vCPUs (Intel Xeon Platinum 8488C).", "Our DFT code, HSE06 single point with band energies (12 atoms, 80 k-points, bands at 5 k-points): 65 s on 16 vCPUs (AMD EPYC).", "Our DFT code, r²SCAN single point with band energies (12 atoms, 160 k-points, bands at 4 k-points): 11 s on 4 vCPUs (AMD EPYC).", "Our DFT code, r²SCAN DFPT Γ-point phonons, permittivity and Born charges with their ground state (12 atoms, 120 k-points, further k-points of its own for the field's response): 26 s on 16 vCPUs (AMD EPYC).", "pydefect, finite-size charge corrections, 17 runs: 2 to 6 s each on 4 vCPUs, summing to 55 s.", "Its runs, timed or not, include those on the perfect crystal, and the semilocal search for the defect's structures."]}}